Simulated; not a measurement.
{"formula": "NiTiO3", "space_group": "P1", "property": "Bader charges", "method": {"name": "r²SCAN+U (U = 2.4 eV on Ni and 1.4 eV on Ti), with Bader's analysis of the density", "program": "our DFT code", "known_error": "In our tests on over 100 crystals, our DFT code's and VASP's mean charges of an element differed by 0.01 e in the median, and by about 0.3 e at most, in perchlorates, where our DFT code's match a calculation with all the electrons."}, "notes": ["Sites are numbered by element in the order of the structure's list, and are given only where an element's atoms differ by 0.05 e or more.", "A Bader charge is not an oxidation state: in a salt it's usually smaller, and in an alloy it also counts how the atoms share the space.", "Our own script averages the atoms' charges, and gives any maximum of the density on a bond between two like atoms of a non-metal or metalloid to those atoms.", "The remaining notes are on the crystal's structure and ground state.", "In our tests on oxides of divalent Mn or Ni, the gap in r²SCAN with a U was mostly too narrow, by up to 1.8 eV.", "r²SCAN+U can choose the wrong magnetic order, or give one to a crystal that really has none."], "caution": "The crystal's structure or ground state is in some doubt; see the notes after the results.", "structure": {"cell": {"a": 5.041, "b": 5.443, "c": 25.07, "alpha": 93.48, "beta": 90.1, "gamma": 117.5}, "sites": [["Ni", "1a", 0, 0, 0], ["Ni", "1a", 0.0044, 1.002, 0.5001], ["Ni", "1a", 0.0103, 0.0092, 0.7517], ["Ni", "1a", 0.0697, 0.1331, 0.6164], ["Ni", "1a", 0.0649, 0.1305, 0.1172], ["Ni", "1a", 0.3291, 0.6603, 0.8363], ["Ni", "1a", 0.3347, 0.6657, 0.3337], ["Ni", "1a", 0.396, 0.7965, 0.951], ["Ni", "1a", 0.3996, 0.7969, 0.4507], ["Ni", "1a", 0.6666, 0.3324, 0.1672], ["Ni", "1a", 0.733, 0.4639, 0.2838], ["Ni", "1a", 0.7423, 0.4675, 0.7878], ["Ti", "1a", 0.0071, 0.0125, 0.249], ["Ti", "1a", 0.0521, 0.1137, 0.8657], ["Ti", "1a", 0.0591, 0.1141, 0.3675], ["Ti", "1a", 0.3393, 0.6795, 0.0826], ["Ti", "1a", 0.348, 0.6889, 0.5833], ["Ti", "1a", 0.3909, 0.781, 0.201], ["Ti", "1a", 0.4213, 0.8006, 0.7062], ["Ti", "1a", 0.6689, 0.3428, 0.9168], ["Ti", "1a", 0.6838, 0.344, 0.6707], ["Ti", "1a", 0.6753, 0.3446, 0.4153], ["Ti", "1a", 0.7239, 0.4518, 0.5331], ["Ti", "1a", 0.723, 0.4485, 0.0348], ["O", "1a", 0.002, 0.283, 0.3], ["O", "1a", 0.0654, 0.8432, 0.3203], ["O", "1a", 0.0712, 0.8417, 0.8195], ["O", "1a", 0.0762, 0.4875, 0.9034], ["O", "1a", 0.081, 0.4895, 0.4017], ["O", "1a", 0.1723, 0.7277, 0.521], ["O", "1a", 0.1699, 0.7292, 0.0214], ["O", "1a", 0.2282, 0.0704, 0.9309], ["O", "1a", 0.2314, 0.0698, 0.4311], ["O", "1a", 0.3216, 0.3128, 0.5501], ["O", "1a", 0.3176, 0.3087, 0.0514], ["O", "1a", 0.3341, 0.9499, 0.1335], ["O", "1a", 0.3445, 0.9644, 0.6299], ["O", "1a", 0.3974, 0.5102, 0.1538], ["O", "1a", 0.4128, 0.1562, 0.2352], ["O", "1a", 0.4224, 0.5147, 0.6527], ["O", "1a", 0.4447, 0.1663, 0.73], ["O", "1a", 0.506, 0.3958, 0.8546], ["O", "1a", 0.506, 0.3952, 0.3542], ["O", "1a", 0.5525, 0.723, 0.7647], ["O", "1a", 0.5635, 0.7366, 0.2648], ["O", "1a", 0.6513, 0.9717, 0.8849], ["O", "1a", 0.6539, 0.9751, 0.3845], ["O", "1a", 0.6702, 0.6168, 0.4662], ["O", "1a", 0.6662, 0.616, 0.9671], ["O", "1a", 0.7323, 0.1784, 0.4869], ["O", "1a", 0.7282, 0.1762, 0.9875], ["O", "1a", 0.7488, 0.8282, 0.5671], ["O", "1a", 0.7448, 0.8229, 0.0687], ["O", "1a", 0.8297, 0.0718, 0.6824], ["O", "1a", 0.8381, 0.062, 0.1877], ["O", "1a", 0.893, 0.41, 0.5999], ["O", "1a", 0.8955, 0.4033, 0.0983], ["O", "1a", 0.9869, 0.6321, 0.7106], ["O", "1a", 0.9858, 0.6418, 0.2179], ["O", "1a", 0.9995, 0.2941, 0.8026]], "relaxed_in": "r²SCAN+U (U = 2.4 eV on Ni and 1.4 eV on Ti)", "starting_structure": "a calculated one from the Materials Project"}, "values": {"mean_charges_e": {"Ni": 1.36, "Ti": 2.35, "O": -1.24}, "charges_of_unlike_sites_e": {"O1": -1.25, "O2": -1.23, "O3": -1.22, "O4": -1.24, "O5": -1.24, "O6": -1.23, "O7": -1.23, "O8": -1.26, "O9": -1.25, "O10": -1.24, "O11": -1.24, "O12": -1.25, "O13": -1.26, "O14": -1.23, "O15": -1.24, "O16": -1.29, "O17": -1.22, "O18": -1.24, "O19": -1.23, "O20": -1.15, "O21": -1.25, "O22": -1.24, "O23": -1.24, "O24": -1.24, "O25": -1.24, "O26": -1.23, "O27": -1.23, "O28": -1.23, "O29": -1.24, "O30": -1.24, "O31": -1.23, "O32": -1.29, "O33": -1.25, "O34": -1.22, "O35": -1.24, "O36": -1.24}, "mean_basin_volumes_Å3": {"Ni": 8.8, "Ti": 6.9, "O": 11.7}}, "ground_state": {"method": "r²SCAN+U", "program": "our DFT code", "energy_above_hull_meV_per_atom": 15, "magnetic_order": "ferrimagnetic", "kind_of_order_is_decided_in_this_method": false}, "notes_on_the_results": {"notes": ["The remaining notes are on the crystal's structure and ground state.", "The crystal lies 15 meV per atom above another structure of this formula, a measured one (COD 9007389) in space group R-3.", "The magnetic order is undecided, since the lowest states are too close to rank with confidence."]}, "run_times": {"this_property": ["Our DFT code, r²SCAN+U single point with Bader charges (60 atoms, 112 k-points, spin-polarised): 6.0 min on 32 vCPUs (AMD EPYC)."]}}